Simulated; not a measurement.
{"formula": "Ir3Ga", "space_group": "I4/mmm", "property": "electric field gradients and quadrupole couplings", "method": {"name": "r²SCAN", "program": "dft", "known_error": "These runs use's own PAW data, which differ from the ground state's."}, "notes": ["The gradients are for atoms at rest. Vzz is the tensor's principal value of largest size. A coupling is the size of eQVzz/h, for the isotope's tabulated quadrupole moment Q (Stone, IAEA, INDC(NDS)-0833, 2021). A site's number counts its element's sites in the structure's order.", "Spin–orbit coupling is left out, which can move the gradients at and beside Ir. In our tests it moved some heavy elements' by next to nothing, and Bi's in Bi₂Se₃ by over half."], "caution": "Some of these results are doubtful; see the notes after them.", "values": {"sites": {"Ir1": {"Vzz_1e21_V_per_m2": -5.18, "asymmetry": 0.0, "Vzz_axis": "along c", "isotope": "191Ir", "quadrupole_coupling_size_MHz": 102, "highest_NQR_line_MHz": 51.1}, "Ir2": {"Vzz_1e21_V_per_m2": 13.3, "asymmetry": 0.0, "Vzz_axis": "along c", "isotope": "191Ir", "quadrupole_coupling_size_MHz": 263, "highest_NQR_line_MHz": 131}, "Ga": {"Vzz_1e21_V_per_m2": -0.49, "asymmetry": 0.0, "isotope": "69Ga", "quadrupole_coupling_size_MHz": 2.02, "highest_NQR_line_MHz": 1.01}}}, "structure": {"cell": {"a": 3.888, "c": 7.491}, "sites": [["Ir", "2a", 0, 0, 0], ["Ir", "4d", 0, 0.5, 0.25], ["Ga", "2b", 0, 0, 0.5]], "relaxed_in": "r²SCAN", "starting_structure": "a calculated one from the Alexandria database"}, "ground_state": {"method": "r²SCAN", "program": "dft", "energy_above_hull_meV_per_atom": 67, "magnetic_order": "none"}, "notes_on_the_results": {"notes": ["By Löwdin's projections in the DFT code, Ir1's d orbitals hold 7.85 electrons, and dxy + dx²−y² − (dxz + dyz)/2 − dz² is +0.08, with z along the axis of Vzz; Ir2's d orbitals hold 7.98 electrons, and dxy + dx²−y² − (dxz + dyz)/2 − dz² is −0.02, with z along the axis of Vzz. These counts move charge from anions to cations, so they compare only between sites with like neighbours, and to about 0.03 electron. A positive imbalance makes Vzz more positive, but uneven p orbitals, which aren't counted, often outweigh it.", "The gradient at Ir1 and Ir2 is less sure than the known error says.", "At Ga, a coarser mesh of k-points may change the gradient by up to a quarter, or by 0.04 × 10²¹ V/m² where it is small.", "The remaining notes are on the crystal's structure and ground state.", "Spin–orbit coupling takes the ground state's density of states at the Fermi level from 0.45 to 0.54 per eV per atom."]}, "run_times": {"this_property": ["r²SCAN single point with electric field gradients (4 atoms, 18,000 k-points): 1.7 min on 4 vCPUs (Intel Xeon).", "r²SCAN single point with electric field gradients on a coarser k-mesh as a check (4 atoms, 6,615 k-points): 25 s on 4 vCPUs (Intel Xeon).", "r²SCAN single point (4 atoms, 3,888 k-points): 21 s on 4 vCPUs (AMD EPYC).", "Together these used 9.7 vCPU-minutes."]}}